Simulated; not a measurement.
{"formula": "In2SiTe6", "space_group": "C2/c", "property": "Seebeck coefficient against doping and temperature", "of": {"carriers": "electrons"}, "method": {"name": "Boltzmann equation at a constant relaxation time, on r²SCAN's bands with spin–orbit coupling and without rVV10", "program": "The DFT code and BoltzTraP2 26.3.1", "known_error": "In our tests on 18 doped crystals with gaps under 1 eV in r²SCAN, it missed 76 measured coefficients by 24 μV/K in the median, and nine in ten by under 100. Our checks add no k-points between the lines that a note describes, so a value can occasionally be off by several times what they show, above all where many bands cross near an edge, as in a supercell."}, "notes": ["Each mass is that of one parabolic band with as many electrons and the same conductivity or Seebeck coefficient. Those are of the electrons alone, and count the undoped crystal's own among them.", "The values without an axis are for grains of all orientations side by side. In so low a symmetry the axes are the conductivity's principal ones, which are found anew at each doping and temperature.", "While one sign of carrier conducts, the coefficient depends on how the relaxation time changes with energy, and not on its length. The second set of values has scattering in proportion to the density of states, which in doped crystals missed measurements by more, nearly always falling short, and sometimes had the wrong sign.", "The highest power factor is sought among the dopings of 10¹⁷ to 10²¹ per cm³ that give the coefficient the carriers' own sign, and leave the Fermi level within 0.5 eV of the gap.", "Doping only moves the Fermi level in the static crystal's bands, which is crude at 10²¹ per cm³. Phonon drag and polarons are left out, and whether the crystal can be so doped or so heated isn't calculated.", "The remaining notes are on the crystal's structure and ground state.", "Without spin–orbit coupling, a narrow gap in r²SCAN+rVV10 of a compound of Sb, Te, Hg or Tl can be too wide as well as too narrow."], "caution": "Some of these results are doubtful; see the notes after them.", "values": {"net_doping_per_cm3": [1e+18, 1e+19, 1e+20, 1e+21], "seebeck_coefficient_microvolt_per_K": {"300 K": [-557, -360, -172, -30], "600 K": [-632, -436, -240, -65], "900 K": [-344, -462, -282, -97]}, "seebeck_coefficient_with_scattering_by_density_of_states_microvolt_per_K": {"300 K": [-508, -311, -128, 21], "600 K": [-583, -386, -191, -8], "900 K": [-411, -421, -233, -45]}, "seebeck_coefficient_by_axis_microvolt_per_K": {"best conducting": {"300 K": [-559, -362, -175, -32], "600 K": [-636, -438, -243, -63], "900 K": [-504, -473, -282, -94]}, "second": {"300 K": [-540, -342, -152, -27], "600 K": [-612, -418, -224, -68], "900 K": [-74, -429, -274, -100]}, "third": {"300 K": [-569, -372, -181, -21], "600 K": [-631, -440, -243, -72], "900 K": [29, -428, -292, -116]}}, "conductivity_over_relaxation_time_1e18_per_ohm_m_s": {"300 K": [0.042, 0.42, 4.1, 25], "600 K": [0.034, 0.33, 3.2, 20], "900 K": [0.068, 0.25, 2.4, 16]}, "conductivity_over_relaxation_time_by_axis_1e18_per_ohm_m_s": {"best conducting": {"300 K": [0.094, 0.94, 9.2, 60], "600 K": [0.077, 0.76, 7.4, 48], "900 K": [0.14, 0.58, 5.5, 38]}, "second": {"300 K": [0.021, 0.21, 1.9, 7.9], "600 K": [0.015, 0.14, 1.3, 7.3], "900 K": [0.037, 0.11, 0.95, 6.1]}, "third": {"300 K": [0.011, 0.11, 1.1, 6.6], "600 K": [0.0095, 0.094, 0.91, 5.8], "900 K": [0.031, 0.076, 0.69, 4.9]}}, "undoped_seebeck_coefficient_microvolt_per_K": {"600 K": -348, "900 K": -218}, "undoped_seebeck_coefficient_with_scattering_by_density_of_states_microvolt_per_K": {"600 K": -521, "900 K": -336}, "undoped_seebeck_coefficient_by_axis_microvolt_per_K": {"best conducting": {"600 K": -655, "900 K": -444}, "second": {"600 K": 39, "900 K": 98}, "third": {"600 K": 241, "900 K": 171}}, "undoped_conductivity_over_relaxation_time_1e18_per_ohm_m_s": {"600 K": 0.0022, "900 K": 0.058}, "undoped_conductivity_over_relaxation_time_by_axis_1e18_per_ohm_m_s": {"best conducting": {"600 K": 0.0041, "900 K": 0.11}, "second": {"600 K": 0.0013, "900 K": 0.036}, "third": {"600 K": 0.0012, "900 K": 0.033}}, "undoped_carriers_of_each_sign_per_cm3": {"600 K": 4.6e+16, "900 K": 1.6e+18}, "fermi_level_above_the_conduction_band_bottom_eV": {"300 K": [-0.1, -0.04, 0.03, 0.18], "600 K": [-0.27, -0.15, -0.02, 0.16], "900 K": [-0.4, -0.28, -0.1, 0.13]}, "conductivity_mass_in_electron_masses": {"300 K": [0.67, 0.67, 0.69, 1.1], "600 K": [0.84, 0.84, 0.88, 1.4], "900 K": [1.1, 1.1, 1.2, 1.7]}, "seebeck_mass_in_electron_masses": {"300 K": [1.6, 1.6, 1.6, 1.0], "600 K": [1.5, 1.5, 1.5, 1.1], "900 K": [1.4, 1.4, 1.4, 1.2]}, "highest_power_factor_over_relaxation_time_1e10_W_per_m_K2_s": {"300 K": 12, "600 K": 20, "900 K": 24}, "doping_at_that_power_factor_per_cm3": {"300 K": 1e+20, "600 K": 2e+20, "900 K": 3e+20}, "seebeck_coefficient_at_that_power_factor_microvolt_per_K": {"300 K": -155, "600 K": -180, "900 K": -186}, "gap_of_these_bands_eV": 0.88}, "structure": {"cell": {"a": 14.443, "b": 13.698, "c": 7.858, "beta": 119.9}, "sites": [["In", "8f", 0.2024, 0.1084, 0.4513], ["Si", "4e", 0, 0.356, 0.25], ["Te", "8f", 0.0827, 0.0578, 0.6365], ["Te", "8f", 0.1176, 0.4469, 0.5633], ["Te", "8f", 0.1325, 0.2655, 0.1828]], "relaxed_in": "r²SCAN+rVV10", "starting_structure": "a calculated one from the Alexandria database"}, "ground_state": {"method": "r²SCAN+rVV10", "program": "dft", "energy_above_hull_meV_per_atom": 121, "magnetic_order": "none"}, "notes_on_the_results": {"notes": ["The undoped crystal's own electrons and holes change the coefficient by 10 μV/K or more up to 10¹⁹ per cm³ at 900 K, and the second set's often at heavier doping and lower temperature too. Those values hang on the gap, and on giving electrons and holes the same relaxation time. r²SCAN usually makes a gap too narrow. HSE06 gives these bands a gap of 1.22 eV.", "The bands have a gap of 0.88 eV, against a gap of 0.88 eV without spin–orbit coupling.", "Within 0.3 eV of their bottom, the conduction bands have minima at a point near k = (0.58, 0, −0.23) (2 valleys), at a point near k = (0.69, 0.02, −0.42) (2 valleys, 0.19 eV higher) and at a point near k = (0.69, 0.35, −0.2) (4 valleys, 0.25 eV higher). Here k is in the reciprocal axes of the conventional cell. Valleys with a barrier of under 15 meV between them count as one. Where two bands cross, the interpolation can make the crossing look like a valley.", "The sums count the calculated bands' states within 1.2 eV of the band edges, with BoltzTraP2's limit on the Fermi function's argument (fd._FD_XMAX) set to 60. For the second set, our script finds the mean squared velocity at each energy in bins of 0.005 meV, on up to eight randomly shifted k-meshes.", "BoltzTraP2 interpolated the bands from 4,780 k-points that symmetry leaves distinct, and misses further points near the edges by about 1 meV. The crystal's lattice planes lie up to 9.2 Å apart, so each k-point near a band edge was put on a line of 16 across the zone, at right angles to those planes. As a check, the sums were repeated with lines of half as many, with other random shifts. That changes the given tables of Seebeck coefficients and conductivities by 1% or less, with a coefficient's size taken as at least 86 μV/K and at most 500.", "The undoped values hang on the gap, and the coefficient above all on the assumption that electrons and holes have the same relaxation time. At 600 K they hold only for a perfect crystal, since a real one's defects can outnumber so few carriers. At 300 K so few carriers cross the gap that they aren't given."]}, "run_times": {"this_property": ["r²SCAN single point (18 atoms, 18 k-points): 19 s on 4 vCPUs (AMD EPYC).", "r²SCAN single point (18 atoms, 75 k-points): 18 s on 16 vCPUs (AMD EPYC).", "r²SCAN single point with band energies, 3 runs (18 atoms, 36 k-points): from 20 s (bands at 30 k-points) to 35 s (bands at 84 k-points) on 16 vCPUs (AMD EPYC), summing to 80 s.", "r²SCAN+SOC single point with band energies, 5 runs (18 atoms, 32 k-points): from 35 s (bands at 24 k-points) to 3.0 min (bands at 127 k-points) on 16 vCPUs (Intel Xeon), summing to 10 min.", "r²SCAN+SOC single point with band energies, 28 runs (18 atoms, 32 k-points): from 2.8 min to 8.6 min (both of those: bands at 156 k-points) on 16 vCPUs (Intel Xeon), summing to 2.5 h.", "BoltzTraP2, band interpolation and Boltzmann transport (18 atoms, 14 bands, 4,780 irreducible k-points): 4.7 min on 16 vCPUs (Intel Xeon).", "BoltzTraP2, band interpolation and Boltzmann transport (18 atoms, 14 bands, 2,228 irreducible k-points): 30 s on 4 vCPUs (AMD EPYC).", "BoltzTraP2, band interpolation and search for valleys (18 atoms, 14 bands, 415 irreducible k-points): 2 s on 4 vCPUs (AMD EPYC).", "Together these used 45 vCPU-hours."]}}